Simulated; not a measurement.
{"material": "amorphous La₀.₇Al₀.₃O₁.₅ on monolayer WS₂", "family": "amorphous insulators on monolayer channels", "design": {"channel": "WS2", "host": "La", "guest": "Al", "share": 0.3, "nitrogen": 0}, "what": "one cell of amorphous La₀.₇Al₀.₃O₁.₅", "formula": "Al12La28O60", "method": "Quenched from the melt with the learned potential PET-MAD, which also gave the vibrations, and relaxed with its cell in r²SCAN (our DFT code). The gap with vibrations is from one snapshot, so its difference from the gap at rest is noisy. A gap is at Γ. It passes over one filled level for every 20 anions, and up to as many empty ones that are spread over fewer than ten atoms. The optical permittivity is from r²SCAN in VASP.", "check_against_measurements": {"summary": "This method failed its check, against 20 barriers for holes by photoemission on MoS₂ and WS₂ of one or more layers. A change of insulator was 1.31 eV off (root mean square), where 0.5 was allowed and predicting no change gives 1.28. The values were 1.0 eV off, and the worst, one each of TiO₂ and ZnO, 2.5 eV. Three changes of channel on silica were 0.95 eV off, against 0.57. Six conduction edges by internal photoemission were from 0.4 eV too low to 1.4 eV too high. These figures are from before hydrogen was tethered to the anions in the melt. The channel's gap, which the barrier for electrons subtracts, is unchecked, as are the density, the permittivity and the bonds.", "properties": {}}, "caveats": ["By our own rule, a cell is partly crystallised if its cations' strongest Bragg peak is over half a perfect crystal's. Glassy ones have 0.15 to 0.4 of it, and some lie between.", "The hybrid's gaps of these glasses can miss those of real films by about 2 eV either way. Silica's is 9.9 eV against a measured 8.9 (Afanas'ev and Stesmans, 2000)."], "quench_ps": 13.8, "partly_crystallised": false, "density_g_cm3": 5.592, "optical_permittivity_zz": 3.9, "gap_ev": {"r2scan": 4.242, "hse06": 5.269, "dielectric_dependent_pbe0": 6.067, "dielectric_dependent_pbe0_with_vibrations": 5.41}, "cations": {"Al": {"anions_around": 4.083, "median_bond_angstrom": 1.768}, "La": {"anions_around": 6.857, "median_bond_angstrom": 2.497}}, "largest_force_left_ev_angstrom": 0.041, "structure_from_learned_potential": {"lattice_angstrom": [[11.582, 0.0, 0.0], [0.0, 11.582, 0.0], [0.0, 0.0, 11.582]], "sites_fractional": [["O", 0.8549, 0.9796, 0.0867], ["Al", 0.7048, 0.4432, 0.4449], ["La", 0.7929, 0.6731, 0.2145], ["O", 0.3779, 0.7677, 0.1402], ["Al", 0.3772, 0.8719, 0.024], ["O", 0.6747, 0.1558, 0.055], ["La", 0.4383, 0.2373, 0.6606], ["Al", 0.5142, 0.0037, 0.4383], ["O", 0.9289, 0.8434, 0.8518], ["La", 0.7555, 0.29, 0.6955], ["La", 0.3189, 0.3967, 0.1265], ["O", 0.6452, 0.9593, 0.5125], ["O", 0.285, 0.2196, 0.9866], ["O", 0.2296, 0.1995, 0.6985], ["O", 0.0083, 0.4871, 0.4697], ["La", 0.9819, 0.1156, 0.2349], ["O", 0.419, 0.8989, 0.3838], ["O", 0.6008, 0.5555, 0.8605], ["La", 0.0787, 0.7188, 0.7824], ["O", 0.7921, 0.5498, 0.3714], ["O", 0.2012, 0.1889, 0.2051], ["La", 0.5009, 0.6297, 0.0325], ["O", 0.8394, 0.3228, 0.9041], ["O", 0.4266, 0.0843, 0.8048], ["O", 0.8792, 0.2769, 0.1848], ["O", 0.0587, 0.715, 0.577], ["O", 0.245, 0.3899, 0.5572], ["O", 0.4059, 0.4354, 0.779], ["O", 0.5105, 0.3831, 0.0126], ["La", 0.7348, 0.1569, 0.4212], ["La", 0.0155, 0.8622, 0.3974], ["La", 0.7669, 0.6968, 0.8737], ["O", 0.4294, 0.7984, 0.9033], ["O", 0.0038, 0.0889, 0.7773], ["O", 0.0619, 0.0002, 0.5621], ["O", 0.8571, 0.0139, 0.3396], ["La", 0.987, 0.4373, 0.2482], ["O", 0.7131, 0.4879, 0.6046], ["La", 0.5632, 0.9543, 0.7145], ["La", 0.4718, 0.7065, 0.3478], ["O", 0.0578, 0.113, 0.0161], ["O", 0.2407, 0.0596, 0.4072], ["O", 0.4348, 0.052, 0.5604], ["La", 0.2021, 0.0648, 0.8469], ["Al", 0.1536, 0.219, 0.0633], ["O", 0.8202, 0.3385, 0.4827], ["La", 0.1931, 0.5873, 0.4816], ["La", 0.9832, 0.46, 0.9312], ["Al", 0.0111, 0.1282, 0.6301], ["O", 0.3783, 0.6384, 0.5003], ["La", 0.5297, 0.6028, 0.6276], ["La", 0.6634, 0.9724, 0.1636], ["O", 0.0706, 0.6716, 0.9876], ["La", 0.8692, 0.6135, 0.5629], ["O", 0.6704, 0.8176, 0.3009], ["O", 0.494, 0.5313, 0.2156], ["La", 0.0166, 0.8746, 0.046], ["La", 0.1813, 0.6849, 0.1677], ["O", 0.4646, 0.9862, 0.0736], ["O", 0.2804, 0.6452, 0.7675], ["O", 0.2263, 0.8776, 0.7568], ["O", 0.399, 0.3278, 0.3005], ["La", 0.4902, 0.1668, 0.9703], ["Al", 0.5312, 0.4198, 0.8648], ["O", 0.6175, 0.22, 0.5763], ["O", 0.8624, 0.1302, 0.5902], ["Al", 0.6997, 0.8301, 0.4508], ["O", 0.857, 0.5092, 0.0962], ["La", 0.2398, 0.2523, 0.3996], ["Al", 0.2863, 0.5102, 0.8371], ["La", 0.2894, 0.9886, 0.2337], ["Al", 0.5178, 0.4172, 0.3196], ["Al", 0.3439, 0.7821, 0.7789], ["La", 0.7179, 0.3491, 0.1043], ["O", 0.1879, 0.5114, 0.2633], ["O", 0.6152, 0.7147, 0.4967], ["O", 0.675, 0.7336, 0.0557], ["O", 0.2331, 0.9179, 0.0174], ["Al", 0.1689, 0.3364, 0.6766], ["O", 0.5728, 0.0752, 0.3191], ["O", 0.0945, 0.9441, 0.2224], ["La", 0.8573, 0.1213, 0.9358], ["O", 0.103, 0.3635, 0.0737], ["O", 0.8422, 0.807, 0.4954], ["O", 0.0348, 0.2717, 0.3762], ["O", 0.6574, 0.3531, 0.3096], ["Al", 0.9701, 0.3432, 0.4928], ["O", 0.3104, 0.5406, 0.986], ["O", 0.7048, 0.7992, 0.7278], ["O", 0.1577, 0.4354, 0.7938], ["O", 0.7336, 0.0541, 0.7901], ["La", 0.8578, 0.9385, 0.6801], ["O", 0.582, 0.2904, 0.8066], ["O", 0.0301, 0.2862, 0.622], ["La", 0.274, 0.9181, 0.5438], ["O", 0.9809, 0.7306, 0.2249], ["O", 0.4334, 0.8104, 0.663], ["O", 0.2019, 0.7665, 0.3625], ["O", 0.9148, 0.5895, 0.7777], ["O", 0.5505, 0.4805, 0.4519]]}, "structure_after_r2scan": {"lattice_angstrom": [[11.256, 0.071, 0.241], [0.071, 11.585, 0.109], [0.241, 0.109, 11.785]], "sites_fractional": [["O", 0.8701, 0.9622, 0.0626], ["Al", 0.6853, 0.4344, 0.4718], ["La", 0.7911, 0.6417, 0.2316], ["O", 0.3872, 0.7715, 0.1301], ["Al", 0.4068, 0.8746, 0.0128], ["O", 0.687, 0.1512, 0.0514], ["La", 0.4363, 0.2674, 0.6471], ["Al", 0.5041, 0.0284, 0.4129], ["O", 0.9371, 0.8335, 0.8174], ["La", 0.7585, 0.2757, 0.6992], ["La", 0.3328, 0.3811, 0.1329], ["O", 0.6262, 0.9646, 0.4904], ["O", 0.305, 0.2106, 0.0141], ["O", 0.2463, 0.2567, 0.7598], ["O", 0.0064, 0.5347, 0.5527], ["La", 0.9857, 0.0644, 0.2108], ["O", 0.4108, 0.9149, 0.3711], ["O", 0.6108, 0.5628, 0.8747], ["La", 0.0801, 0.6917, 0.7424], ["O", 0.7586, 0.5532, 0.403], ["O", 0.1573, 0.2093, 0.213], ["La", 0.5129, 0.6206, 0.0456], ["O", 0.8424, 0.3137, 0.8937], ["O", 0.4312, 0.0896, 0.7847], ["O", 0.8703, 0.2376, 0.2317], ["O", 0.0698, 0.8139, 0.5726], ["O", 0.255, 0.3855, 0.5658], ["O", 0.4129, 0.453, 0.7904], ["O", 0.5253, 0.3813, 0.0162], ["La", 0.7532, 0.157, 0.4147], ["La", 0.018, 0.8186, 0.3736], ["La", 0.762, 0.7247, 0.8767], ["O", 0.4507, 0.8004, 0.8917], ["O", 0.0095, 0.0824, 0.7724], ["O", 0.1641, 0.1033, 0.5858], ["O", 0.8427, 0.9895, 0.3191], ["La", 0.0054, 0.3966, 0.2334], ["O", 0.6781, 0.4781, 0.6246], ["La", 0.5728, 0.9719, 0.6898], ["La", 0.4539, 0.7131, 0.3489], ["O", 0.0688, 0.1132, 0.0073], ["O", 0.1467, 0.0004, 0.3664], ["O", 0.3998, 0.1033, 0.5016], ["La", 0.2212, 0.0814, 0.8367], ["Al", 0.1551, 0.2206, 0.0617], ["O", 0.825, 0.3506, 0.5046], ["La", 0.1927, 0.5444, 0.4394], ["La", 0.9617, 0.4623, 0.9276], ["Al", 0.0289, 0.1546, 0.6414], ["O", 0.3453, 0.6452, 0.506], ["La", 0.4851, 0.6072, 0.6348], ["La", 0.6793, 0.9603, 0.1652], ["O", 0.0622, 0.6774, 0.9697], ["La", 0.8089, 0.6268, 0.5882], ["O", 0.6571, 0.8005, 0.3006], ["O", 0.4985, 0.5219, 0.2369], ["La", 0.0532, 0.8796, 0.9742], ["La", 0.1729, 0.6646, 0.1411], ["O", 0.5033, 0.9787, 0.0566], ["O", 0.297, 0.6577, 0.7757], ["O", 0.2032, 0.8751, 0.7839], ["O", 0.3853, 0.3179, 0.3161], ["La", 0.5073, 0.1596, 0.9549], ["Al", 0.5436, 0.4265, 0.8684], ["O", 0.6249, 0.1953, 0.5834], ["O", 0.8997, 0.123, 0.5697], ["Al", 0.6844, 0.8291, 0.4439], ["O", 0.8467, 0.4749, 0.1149], ["La", 0.2281, 0.2096, 0.4127], ["Al", 0.2888, 0.5259, 0.8529], ["La", 0.2743, 0.9428, 0.2212], ["Al", 0.5037, 0.4071, 0.3439], ["Al", 0.3411, 0.8014, 0.7885], ["La", 0.7077, 0.324, 0.1376], ["O", 0.2001, 0.4935, 0.2437], ["O", 0.5956, 0.7188, 0.5084], ["O", 0.6858, 0.7221, 0.0677], ["O", 0.265, 0.9371, 0.0058], ["Al", 0.1694, 0.3657, 0.6931], ["O", 0.5896, 0.0912, 0.3017], ["O", 0.0863, 0.8694, 0.1725], ["La", 0.8606, 0.1149, 0.926], ["O", 0.1005, 0.3634, 0.0499], ["O", 0.8319, 0.8041, 0.4829], ["O", 0.0669, 0.3473, 0.4151], ["O", 0.6515, 0.3466, 0.3404], ["Al", 0.9726, 0.3885, 0.528], ["O", 0.3102, 0.5444, 0.9994], ["O", 0.7155, 0.8078, 0.7087], ["O", 0.1517, 0.4779, 0.7951], ["O", 0.7379, 0.0596, 0.7798], ["La", 0.8826, 0.9336, 0.6579], ["O", 0.5811, 0.2958, 0.8037], ["O", 0.0243, 0.3114, 0.653], ["La", 0.2541, 0.9213, 0.545], ["O", 0.9918, 0.6418, 0.2682], ["O", 0.4126, 0.8433, 0.66], ["O", 0.2248, 0.7455, 0.3276], ["O", 0.8933, 0.5947, 0.7844], ["O", 0.5175, 0.4528, 0.483]]}, "run_times": ["r²SCAN and HSE06 on the channel in our DFT code, 2 runs (3 to 12 atoms): 22 to 28 s each on 16 vCPUs (AMD EPYC, Intel Xeon).", "melt, quench and vibrations of the glass with PET-MAD, 6 runs (100 atoms): 1,392 to 1,941 s each on 4 vCPUs (AMD EPYC).", "r²SCAN relaxation of the glass in our DFT code, 6 runs (100 atoms): 110 to 1,092 s each on 16 vCPUs (AMD EPYC, Intel Xeon).", "levels of the glass in our DFT code, once with HSE06 and twice with dielectric-dependent PBE0, 6 runs (100 atoms): 223 to 820 s each on 16 vCPUs (AMD EPYC, Intel Xeon).", "melt and quench of the film with PET-MAD, 16 runs (122 atoms): 1,803 to 2,709 s each on 4 vCPUs (AMD EPYC).", "relaxation of the sheet on the film with PET-MAD and D3, 16 runs (158 atoms): 371 to 807 s each on 4 vCPUs (AMD EPYC).", "r²SCAN+rVV10 relaxation of the stack in our DFT code, 16 runs (158 atoms): 86 to 162 s each on 16 vCPUs (AMD EPYC)."]}